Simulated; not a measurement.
{"material": "amorphous Zr₀.₇Ta₀.₃O₂.₁₅ on SiGe₃", "family": "amorphous insulators on silicon, germanium and other cubic channels", "design": {"channel": "SiGe3", "host": "Zr", "guest": "Ta", "share": 0.3, "nitrogen": 0}, "what": "one cell of amorphous Zr₀.₇Ta₀.₃O₂.₁₅", "formula": "Ta10Zr23O71", "method": "Quenched from the melt with the learned potential PET-MAD, which also gave the vibrations, and relaxed with its cell in r²SCAN (our DFT code). The gap with vibrations is from one snapshot, so its difference from the gap at rest is noisy. A gap is at Γ. It passes over one filled level for every 20 anions, and up to as many empty ones that are spread over fewer than ten atoms. The optical permittivity is from r²SCAN in VASP.", "check_against_measurements": {"summary": "This method failed its check, against internal photoemission from one group on 12 channels and photoemission from seven groups on silicon. Between channels, a change in the insulator's conduction edge over the channel's valence edge was 0.68 eV off (root mean square), where 0.5 was allowed and predicting no change gives 0.70. A change of insulator was 0.69 eV off for electrons, against 0.64, and 0.87 for holes, against 0.92. Without silica, both were about twice as far off as predicting no change. Against internal photoemission, the conduction edges of insulators other than silica lay 0.5 eV too low on silicon, on average, and 0.5 eV too high on germanium. Barriers for holes were 0.7 eV too high on average, and Al₂O₃'s and HfO₂'s on silicon 0.9 to 2.3 eV too high. Nine of the alloy channels weren't compared, SiGe among them. The channel's gap, which the barrier for electrons subtracts, is unchecked, as are the density, the permittivity and the bonds.", "properties": {}}, "caveats": ["By our own rule, a cell is partly crystallised if its cations' strongest Bragg peak is over half a perfect crystal's. Glassy ones have 0.15 to 0.4 of it, and some lie between.", "The hybrid's gaps of these glasses can miss those of real films by about 2 eV either way. Silica's is 9.9 eV against a measured 8.9 (Afanas'ev and Stesmans, 2000)."], "quench_ps": 14.1, "partly_crystallised": false, "density_g_cm3": 5.651, "optical_permittivity_zz": 4.033, "gap_ev": {"r2scan": 3.864, "hse06": 4.936, "dielectric_dependent_pbe0": 5.687, "dielectric_dependent_pbe0_with_vibrations": 5.64}, "cations": {"Ta": {"anions_around": 5.5, "median_bond_angstrom": 1.962}, "Zr": {"anions_around": 6.565, "median_bond_angstrom": 2.137}}, "largest_force_left_ev_angstrom": 0.036, "structure_from_learned_potential": {"lattice_angstrom": [[11.371, 0.0, 0.0], [0.0, 11.371, 0.0], [0.0, 0.0, 11.371]], "sites_fractional": [["Ta", 0.4003, 0.4327, 0.8472], ["Ta", 0.5266, 0.3662, 0.3773], ["O", 0.5884, 0.9143, 0.5272], ["O", 0.2305, 0.3259, 0.1494], ["O", 0.9969, 0.5534, 0.9482], ["O", 0.1439, 0.5587, 0.1218], ["O", 0.8406, 0.0312, 0.0105], ["Zr", 0.1184, 0.7207, 0.0246], ["O", 0.2975, 0.6581, 0.9924], ["O", 0.2339, 0.1115, 0.3211], ["Ta", 0.1676, 0.9354, 0.8375], ["O", 0.189, 0.7093, 0.4669], ["O", 0.7456, 0.6348, 0.9351], ["Zr", 0.4611, 0.918, 0.364], ["Ta", 0.1761, 0.8646, 0.511], ["Zr", 0.8993, 0.9648, 0.4413], ["O", 0.8716, 0.8199, 0.5237], ["O", 0.9596, 0.6431, 0.3387], ["O", 0.0297, 0.2335, 0.7687], ["O", 0.3772, 0.3231, 0.4128], ["O", 0.4831, 0.0763, 0.9251], ["Ta", 0.8335, 0.508, 0.9732], ["Zr", 0.8742, 0.7355, 0.1969], ["O", 0.6603, 0.1571, 0.0455], ["Zr", 0.3953, 0.0944, 0.7631], ["O", 0.0005, 0.0639, 0.5566], ["O", 0.2514, 0.4151, 0.9474], ["Zr", 0.5992, 0.0941, 0.5457], ["O", 0.0993, 0.4571, 0.3357], ["O", 0.8053, 0.1672, 0.8189], ["O", 0.9547, 0.272, 0.361], ["O", 0.6658, 0.8709, 0.8139], ["O", 0.4657, 0.4496, 0.9943], ["O", 0.4391, 0.8335, 0.9683], ["Zr", 0.1649, 0.6205, 0.3073], ["O", 0.701, 0.6395, 0.6185], ["Zr", 0.3386, 0.5325, 0.0993], ["Zr", 0.0841, 0.4087, 0.0206], ["O", 0.5099, 0.6536, 0.1], ["O", 0.3495, 0.9031, 0.2258], ["O", 0.7638, 0.1535, 0.2457], ["O", 0.3124, 0.083, 0.1007], ["Zr", 0.1188, 0.2501, 0.2762], ["Zr", 0.1771, 0.9728, 0.1966], ["O", 0.8031, 0.4653, 0.778], ["O", 0.0763, 0.9245, 0.3917], ["O", 0.2415, 0.0887, 0.8739], ["Zr", 0.3622, 0.7345, 0.8217], ["O", 0.4318, 0.7636, 0.6525], ["O", 0.1616, 0.9118, 0.0147], ["O", 0.4441, 0.1748, 0.6074], ["O", 0.7805, 0.0935, 0.4934], ["O", 0.105, 0.2268, 0.9868], ["Zr", 0.9609, 0.134, 0.934], ["O", 0.0594, 0.1022, 0.1842], ["Zr", 0.8308, 0.6501, 0.4789], ["Zr", 0.8097, 0.2776, 0.4527], ["O", 0.6264, 0.2515, 0.443], ["O", 0.7574, 0.372, 0.2906], ["O", 0.8397, 0.4742, 0.4756], ["Zr", 0.9257, 0.4562, 0.2885], ["O", 0.9192, 0.3431, 0.9211], ["O", 0.7341, 0.6731, 0.3437], ["Zr", 0.6126, 0.756, 0.9674], ["O", 0.5508, 0.4368, 0.7622], ["O", 0.3151, 0.9477, 0.4813], ["O", 0.5865, 0.069, 0.7256], ["O", 0.5378, 0.6807, 0.8256], ["O", 0.9491, 0.7715, 0.0514], ["Ta", 0.6854, 0.2789, 0.1574], ["Zr", 0.3192, 0.1584, 0.474], ["Zr", 0.6645, 0.0471, 0.8855], ["O", 0.3315, 0.9208, 0.7757], ["O", 0.1706, 0.7655, 0.851], ["O", 0.3724, 0.2666, 0.8318], ["O", 0.017, 0.0068, 0.8343], ["O", 0.4784, 0.0883, 0.4088], ["O", 0.8493, 0.9104, 0.2737], ["O", 0.2313, 0.1226, 0.6411], ["O", 0.3323, 0.5593, 0.772], ["O", 0.5559, 0.507, 0.2873], ["O", 0.1561, 0.258, 0.4763], ["Zr", 0.74, 0.0042, 0.1587], ["Ta", 0.5876, 0.6609, 0.2469], ["Ta", 0.6637, 0.47, 0.6547], ["Zr", 0.2783, 0.219, 0.9958], ["O", 0.7252, 0.3961, 0.0439], ["O", 0.8609, 0.5566, 0.1415], ["O", 0.5691, 0.9694, 0.2253], ["O", 0.1334, 0.7773, 0.2033], ["O", 0.1297, 0.886, 0.6633], ["O", 0.3267, 0.5823, 0.2657], ["Zr", 0.5951, 0.7881, 0.6694], ["Ta", 0.8689, 0.3077, 0.7527], ["O", 0.7275, 0.3123, 0.6373], ["O", 0.9891, 0.3529, 0.1568], ["Ta", 0.0802, 0.19, 0.6087], ["O", 0.5344, 0.2916, 0.2187], ["Zr", 0.4515, 0.9689, 0.0782], ["O", 0.7028, 0.7547, 0.1437], ["O", 0.5044, 0.7461, 0.3534], ["O", 0.5731, 0.459, 0.5187], ["O", 0.6331, 0.9318, 0.0227], ["O", 0.9376, 0.3002, 0.5943]]}, "structure_after_r2scan": {"lattice_angstrom": [[11.658, -0.418, 0.144], [-0.418, 11.072, -0.061], [0.144, -0.061, 11.5]], "sites_fractional": [["Ta", 0.4156, 0.4609, 0.8496], ["Ta", 0.5287, 0.3625, 0.3908], ["O", 0.582, 0.9163, 0.4958], ["O", 0.2341, 0.3431, 0.1501], ["O", 0.9929, 0.5662, 0.9431], ["O", 0.1238, 0.563, 0.1246], ["O", 0.8325, 0.0515, 0.0056], ["Zr", 0.116, 0.7264, 0.0277], ["O", 0.2878, 0.6718, 0.0058], ["O", 0.2448, 0.12, 0.313], ["Ta", 0.1678, 0.937, 0.8346], ["O", 0.1687, 0.7033, 0.4735], ["O", 0.7339, 0.6208, 0.9388], ["Zr", 0.4571, 0.9223, 0.3543], ["Ta", 0.1609, 0.8627, 0.5147], ["Zr", 0.887, 0.9686, 0.4413], ["O", 0.824, 0.8311, 0.5322], ["O", 0.9448, 0.6412, 0.3345], ["O", 0.029, 0.2405, 0.7609], ["O", 0.3805, 0.323, 0.4355], ["O", 0.5194, 0.0681, 0.888], ["Ta", 0.8318, 0.5036, 0.9635], ["Zr", 0.8624, 0.7301, 0.1981], ["O", 0.6213, 0.136, 0.0758], ["Zr", 0.3966, 0.0997, 0.7743], ["O", 0.9885, 0.0634, 0.5649], ["O", 0.2429, 0.4376, 0.939], ["Zr", 0.602, 0.093, 0.5383], ["O", 0.0917, 0.4599, 0.331], ["O", 0.8144, 0.1566, 0.8082], ["O", 0.9524, 0.2751, 0.3531], ["O", 0.6834, 0.8388, 0.8227], ["O", 0.4293, 0.413, 0.0155], ["O", 0.4525, 0.8407, 0.9648], ["Zr", 0.1577, 0.6307, 0.3059], ["O", 0.7052, 0.6447, 0.6269], ["Zr", 0.3267, 0.5335, 0.103], ["Zr", 0.0811, 0.4189, 0.002], ["O", 0.4977, 0.6471, 0.1167], ["O", 0.3634, 0.9216, 0.207], ["O", 0.7706, 0.1559, 0.236], ["O", 0.339, 0.1019, 0.0775], ["Zr", 0.1229, 0.2551, 0.2748], ["Zr", 0.1996, 0.9838, 0.1778], ["O", 0.8092, 0.4636, 0.7797], ["O", 0.0514, 0.9101, 0.4132], ["O", 0.2451, 0.0971, 0.8682], ["Zr", 0.3583, 0.736, 0.8371], ["O", 0.4816, 0.7663, 0.7004], ["O", 0.1682, 0.9188, 0.0089], ["O", 0.4531, 0.1487, 0.6164], ["O", 0.7819, 0.101, 0.4837], ["O", 0.1129, 0.2356, 0.9766], ["Zr", 0.9673, 0.1436, 0.9252], ["O", 0.0758, 0.1031, 0.1828], ["Zr", 0.822, 0.6528, 0.4758], ["Zr", 0.8147, 0.2872, 0.4541], ["O", 0.636, 0.2542, 0.4441], ["O", 0.7651, 0.3802, 0.293], ["O", 0.8124, 0.4774, 0.5142], ["Zr", 0.9335, 0.4468, 0.2594], ["O", 0.9228, 0.3441, 0.9128], ["O", 0.7214, 0.673, 0.349], ["Zr", 0.6063, 0.7373, 0.9781], ["O", 0.5602, 0.4427, 0.7635], ["O", 0.3019, 0.9427, 0.4672], ["O", 0.6421, 0.0136, 0.6927], ["O", 0.4909, 0.6203, 0.8945], ["O", 0.9548, 0.7826, 0.068], ["Ta", 0.682, 0.2713, 0.163], ["Zr", 0.3164, 0.1509, 0.4713], ["Zr", 0.6859, 0.0195, 0.8681], ["O", 0.3283, 0.9196, 0.773], ["O", 0.1702, 0.7616, 0.8542], ["O", 0.3817, 0.2812, 0.8328], ["O", 0.0215, 0.0036, 0.8428], ["O", 0.4737, 0.0963, 0.4045], ["O", 0.8428, 0.9095, 0.2745], ["O", 0.2228, 0.126, 0.6307], ["O", 0.3287, 0.5609, 0.7646], ["O", 0.5421, 0.5081, 0.3043], ["O", 0.1524, 0.2524, 0.4638], ["Zr", 0.7433, 0.9975, 0.1566], ["Ta", 0.5754, 0.6652, 0.2591], ["Ta", 0.6761, 0.4699, 0.652], ["Zr", 0.2876, 0.249, 0.9945], ["O", 0.731, 0.3758, 0.0378], ["O", 0.8594, 0.5525, 0.1298], ["O", 0.5794, 0.955, 0.2261], ["O", 0.1487, 0.7937, 0.2055], ["O", 0.1228, 0.8825, 0.6689], ["O", 0.3099, 0.5868, 0.2675], ["Zr", 0.6296, 0.8214, 0.6515], ["Ta", 0.8705, 0.3062, 0.7433], ["O", 0.7286, 0.2989, 0.6447], ["O", 0.9939, 0.3411, 0.1398], ["Ta", 0.0795, 0.1943, 0.6032], ["O", 0.5405, 0.2904, 0.2347], ["Zr", 0.4774, 0.9898, 0.0713], ["O", 0.6969, 0.7462, 0.1443], ["O", 0.4841, 0.7436, 0.3595], ["O", 0.575, 0.4556, 0.5289], ["O", 0.6445, 0.9217, 0.019], ["O", 0.9429, 0.3067, 0.5883]]}, "run_times": ["r²SCAN and HSE06 on the channel's crystal in our DFT code (8 atoms): 227 s on 16 vCPUs (AMD EPYC).", "melt, quench and vibrations of the glass with PET-MAD, 6 runs (104 atoms): 2,234 to 3,612 s each on 4 vCPUs (AMD EPYC).", "r²SCAN relaxation of the glass in our DFT code, 6 runs (104 atoms): 154 to 640 s each on 16 vCPUs (AMD EPYC, Intel Xeon).", "levels of the glass in our DFT code, once with HSE06 and twice with dielectric-dependent PBE0, 6 runs (104 atoms): 223 to 588 s each on 16 vCPUs (AMD EPYC, Intel Xeon).", "melt and quench of the insulator on the channel with PET-MAD, 10 runs (230 atoms): 1,165 to 2,558 s each on 16 vCPUs (AMD EPYC).", "r²SCAN relaxation of the stack in our DFT code, 10 runs (230 atoms): 184 to 433 s each on 16 vCPUs (AMD EPYC)."]}